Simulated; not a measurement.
{"formula": "Si2ON2", "space_group": "Cmc2_1", "property": "surface energy and band edges", "of": {"face": "(1 0 0)", "termination": "half a plane of O, with Si at 1.57 Å beneath it as cut"}, "method": {"name": "r²SCAN on a slab, with HSE06 for the band edges that are marked so", "program": "dft", "known_error": "In our tests on ten faces, ionisation energies were on average 0.4 eV off in HSE06 and 0.8 in r²SCAN, and up to 1.1 and 1.7 too low (MgO), and seven faces' affinities 0.3 and 0.4 eV off on average, and up to 0.9 and 1.2; the surface energy is untested."}, "notes": ["The band edges are the crystal's own, and leave out the face's states in the gap.", "The cut leaves half of one plane on each side, and a face that ends in a whole plane can have very different values.", "The cut breaks 7.5 Si–O (1.62 Å) bonds per nm², for the two new faces together.", "The slab is bare and stoichiometric. A learned potential (PET-OMat) chose its cut and starting positions, from which r²SCAN relaxed it, with its middle held. A reconstruction may have been missed.", "The remaining notes are on the crystal's structure and ground state.", "The gap in r²SCAN is typically 20 to 30% too narrow, by our tests."], "caution": "Some of these results are doubtful; see the notes after them.", "values": {"surface_energy_J_per_m2": 2.72, "ionisation_energy_eV": 10.57, "electron_affinity_eV": 4.96, "ionisation_energy_hse06_eV": 11.31, "electron_affinity_hse06_eV": 4.7, "gap_at_face_eV": 2.63, "filled_surface_states_above_valence_top_eV": 1.9, "empty_surface_states_below_conduction_bottom_eV": 1.09, "tensile_surface_stress_averaged_over_directions_N_per_m": -1.8, "outer_atoms_move_out_from_slab_middle_A": {"O": 0.08}}, "structure": {"cell": {"a": 8.885, "b": 5.502, "c": 4.856}, "sites": [["Si", "8b", 0.1768, 0.1506, 0], ["O", "4a", 0, 0.2108, 0.0513], ["N", "8b", 0.2183, 0.1241, 0.6552]], "relaxed_in": "r²SCAN", "starting_structure": "a measured one from the Crystallography Open Database", "slab": {"atoms": 50, "thickness_A": 22.2, "surface_cell": {"a": 4.86, "b": 5.5, "gamma": 90.0}}}, "ground_state": {"method": "r²SCAN", "program": "dft", "energy_above_hull_meV_per_atom": 0, "magnetic_order": "none"}, "notes_on_the_results": {"notes": ["Those states suggest that broken Si–O bonds are left dangling, and a face that rebonds can have a far lower energy and other band edges."]}, "run_times": {"this_property": ["The learned potential PET-OMat, first guess at the structure, which DFT may not use (10 atoms): 8 s on 4 vCPUs (Intel Xeon).", "The learned potential PET-OMat, screening and relaxations of candidate slabs, 3 runs (at most 128 atoms): from 1.7 min (1 face) to 9.9 min (12 faces) on 16 vCPUs (AMD EPYC), summing to 14 min.", "r²SCAN relaxation in a fixed cell, 6 runs (cell with vacuum): from 30 s (40 atoms, 8 k-points, 5 steps) to 76 s (50 atoms, 12 k-points, 4 steps) on 16 vCPUs (AMD EPYC), summing to 5.0 min.", "r²SCAN single point, 9 runs: from 5 s (10 atoms, 135 k-points) to 42 s (40 atoms, 15 k-points, cell with vacuum) on 4 vCPUs (AMD EPYC), summing to 2.9 min.", "r²SCAN single point, 3 runs (cell with vacuum): from 16 s (50 atoms, 20 k-points) to 21 s (60 atoms, 15 k-points) on 16 vCPUs (AMD EPYC), summing to 55 s.", "r²SCAN single point with band energies, 3 runs (cell with vacuum): from 55 s to 68 s (both of those: 50 atoms, 20 k-points, bands at 28 k-points) on 16 vCPUs (AMD EPYC), summing to 3.1 min.", "r²SCAN single point with band energies, 2 runs (10 atoms, bands at 1 k-point): 4 s (64 k-points) and 5 s (60 k-points) on 4 vCPUs (AMD EPYC).", "HSE06 single point, 4 runs: from 19 s (10 atoms, 60 k-points) to 1.7 min (40 atoms, 6 k-points, cell with vacuum) on 16 vCPUs, summing to 5.0 min.", "Together these used 7.6 vCPU-hours.", "These runs were for 3 cuts of its faces together."]}}